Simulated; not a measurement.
{"formula": "Ta11Ru", "space_group": "Immm", "property": "surface energy and work function", "of": {"face": "(1 0 0)", "termination": "Ta11Ru, with Ta11Ru at 2.32 Å beneath it as cut"}, "method": {"name": "r²SCAN on a slab", "program": "dft", "known_error": "In our r²SCAN tests, work functions were 0.2 eV too low on average and up to 0.7 (37 faces of 16 crystals), and five elements' mean surface energies within 21% of measurement; compounds' are untested."}, "notes": ["The surface stress is rough: in our test on one face of a metal, it went from 0.8 to 1.9 N/m with the mesh and the thickness.", "The cut breaks 44.0 Ta–Ta (2.83 to 3.33 Å) and 8.8 Ta–Ru (2.81 to 3.31 Å) bonds per nm², for the two new faces together.", "The slab is bare and stoichiometric. A learned potential (PET-OMat) chose its cut and starting positions, from which r²SCAN relaxed it. A reconstruction may have been missed, and no other thickness was tried.", "The values leave out spin–orbit coupling."], "values": {"surface_energy_J_per_m2": 2.65, "work_function_eV": 4.77, "tensile_surface_stress_averaged_over_directions_N_per_m": 3.0, "outer_atoms_move_out_from_slab_middle_A": {"Ta": -0.07, "Ru": -0.31}}, "structure": {"cell": {"a": 4.637, "b": 6.578, "c": 13.833}, "sites": [["Ta", "2a", 0, 0, 0], ["Ta", "4h", 0, 0.2419, 0.5], ["Ta", "4i", 0, 0, 0.3296], ["Ta", "4j", 0.5, 0, 0.1642], ["Ta", "8l", 0, 0.254, 0.1635], ["Ru", "2d", 0.5, 0, 0.5]], "relaxed_in": "r²SCAN", "starting_structure": "a guess, made by putting other elements into another crystal's structure, and relaxing or resizing it with learned potentials", "slab": {"atoms": 60, "thickness_A": 11.6, "surface_cell": {"a": 6.58, "b": 13.83, "gamma": 90.0}}}, "ground_state": {"method": "r²SCAN", "program": "dft", "energy_above_hull_meV_per_atom": 17, "magnetic_order": "none"}, "run_times": {"this_property": ["The learned potential PET-OMat, first guess at the structure, which DFT may not use (12 atoms): 10 s on 4 vCPUs (AMD EPYC).", "The learned potential PET-OMat, screening and relaxations of candidate slabs, 3 runs (at most 112 atoms): from 23 s (1 face) to 2.8 min (15 faces) on 16 vCPUs, summing to 3.9 min.", "r²SCAN relaxation in a fixed cell, 4 runs (cell with vacuum): from 32 s (24 atoms, 48 k-points, 5 steps) to 64 s (48 atoms, 24 k-points, 7 steps) on 16 vCPUs (AMD EPYC), summing to 3.1 min.", "r²SCAN single point, 8 runs: from 24 s (12 atoms, 924 k-points) to 59 s (24 atoms, 84 k-points, cell with vacuum) on 16 vCPUs (AMD EPYC), summing to 5.6 min.", "Together these used 3.4 vCPU-hours.", "These runs were for 4 cuts of its faces together."]}}